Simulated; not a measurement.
{"material": "amorphous Sn₄₁In₃₃Al₂₆ oxide", "family": "amorphous oxide semiconductors", "design": {"base": "Sn", "second": "In", "second_percent": 33, "third": "Al", "third_percent": 26, "fourth": null, "fourth_percent": 0}, "nominal_atomic_percent": {"Al": 9.61, "In": 12.2, "O": 63.03, "Sn": 15.16}, "method": "One cell of this glass, which learned potentials quenched from the melt and DFT then relaxed. One cell's values scatter about the glass's. Springs kept the hot anions from pairing. So fast a quench leaves more disorder than a real glass has, and the composition may really crystallise or unmix. VASP then calculated the cells in r²SCAN+rVV10 at one k-point, without spin. A cell counts as relaxed if no force is over 0.15 eV/Å. A learned potential proposes how the ions follow a strain or a field, and directions in which it slides are pinned. That can leave one cell's modulus a fifth too high. The moduli are Voigt's averages, an upper bound. Neighbours are counted within 1.32 times the cation's usual distance to its three nearest anions, and their means are over the cations. The mean bond length averages each kind of bond's median. The formation energy is from the elements' crystals and molecules, whose runs had their own cutoff and k-meshes, with no correction. The electrons' responses are plain r²SCAN's. ε∞ is from our DFT code, by perturbation theory on a 3×3×3 mesh, with the cells as VASP had relaxed them. The ions' part of κ is VASP's, with Born charges from a finite field at one k-point. The spectrum is VASP's, of independent electrons on a 3×3×3 mesh, with the empty bands raised by HSE06's shift. Tauc's line is fitted where α is 30,000 to 200,000 per cm, and no gap is given where it ends well below the cells' lowest transitions. The index is at 633 nm, from our DFT code's ε∞, with that spectrum's dispersion.", "check_against_measurements": {"summary": "Against measurements on dense films and bulk glasses of oxides and oxynitrides, this method's mean error, and its root-mean-square error in a change, were: density 1% low and 5% (45 cases); Young's modulus 18% low and 21% (29 cases); index 1% high and 3% (34 cases); dielectric constant κ 3% low and 37% (76 cases); Tauc gap 13% low and 23% (31 cases, and 1 with no value). Over amorphous materials of all sorts, they were 1% high and 2% for 50 bond lengths, and 1% high and 13% for 53 coordination numbers. No formation energy or thermal conductivity was compared. Those cases had ε∞ from VASP's finite field at one k-point, so the index and κ with our DFT code's ε∞ haven't been compared with measurements.", "properties": {"density": {"bar": "met", "least_change_taken_as_resolved": "12%"}, "Young's modulus": {"bar": "missed, with an error in a change of 21% (23% among films), against a bar of 11% and 64% for predicting no change", "least_change_taken_as_resolved": "26%"}, "refractive index": {"bar": "missed, with an error in a change of 4.1% among films, against a bar of 3.5% and 19% for predicting no change", "least_change_taken_as_resolved": "7%"}, "dielectric constant κ": {"bar": "missed, with an error in a change of 37% (45% among films), against a bar of 15% and 90% for predicting no change", "least_change_taken_as_resolved": "57%"}, "mean bond length": {"bar": "missed, with an error in a change of 2.7% among films, against a bar of 2% and 22% for predicting no change", "least_change_taken_as_resolved": "4%"}, "mean coordination number": {"bar": "missed, with an error in a change of 13% (15% among films), against a bar of 10% and 69% for predicting no change", "least_change_taken_as_resolved": "17%"}}}, "atoms_in_the_cell": {"Al": 10, "In": 12, "O": 65, "Sn": 16}, "density_g_per_cm3": 6.141, "youngs_modulus_gpa": 130.472, "mean_coordination": 5.632, "mean_bond_length_angstrom": 2.043, "formation_energy_ev_per_atom": -2.116, "static_dielectric_constant": 15.196, "refractive_index": 2.062, "tauc_gap_ev": 2.714, "bulk_modulus_gpa": 125.809, "shear_modulus_gpa": 49.155, "electronic_dielectric_constant": 4.072, "hse06_gap_between_levels_at_gamma_ev": 2.331, "failures": [], "structure_from_the_learned_potential": {"cubic_cell_side_angstrom": 10.767, "positions_angstrom": {"Al": [[7.689, 9.123, 6.461], [6.506, 1.434, 9.961], [9.217, 4.352, 6.529], [6.753, 6.751, 2.845], [10.375, 7.591, 4.185], [4.785, 7.06, 0.073], [2.02, 8.556, 9.282], [3.56, 7.983, 2.187], [4.204, 3.82, 10.496], [1.849, 5.661, 0.587]], "In": [[8.9, 1.574, 1.505], [5.781, 0.77, 5.788], [8.984, 1.165, 7.257], [9.066, 3.885, 9.869], [6.698, 9.461, 0.581], [9.348, 6.967, 1.239], [2.743, 7.378, 5.317], [6.307, 6.359, 5.713], [3.702, 0.01, 0.197], [6.742, 4.486, 1.112], [0.168, 4.402, 2.69], [7.656, 3.819, 4.109]], "O": [[2.877, 5.165, 5.122], [10.456, 2.882, 0.536], [5.368, 1.35, 0.578], [4.453, 7.39, 6.669], [8.248, 5.791, 10.354], [7.168, 1.496, 8.237], [3.797, 7.685, 9.303], [9.197, 0.293, 3.225], [3.221, 6.727, 0.986], [0.091, 5.617, 0.983], [10.397, 8.36, 2.559], [1.353, 2.646, 4.636], [9.827, 7.157, 7.866], [0.908, 8.303, 5.136], [1.571, 2.484, 7.571], [4.773, 0.357, 4.088], [4.552, 1.888, 7.082], [10.493, 5.927, 3.951], [5.878, 5.282, 3.848], [2.068, 9.411, 0.18], [9.004, 8.452, 10.373], [0.528, 9.549, 8.716], [6.687, 10.644, 2.353], [8.809, 9.736, 7.796], [7.0, 2.664, 2.569], [7.607, 2.843, 0.069], [8.124, 5.233, 5.503], [1.39, 6.881, 9.92], [9.613, 2.898, 3.225], [4.71, 8.773, 1.026], [5.447, 4.952, 7.073], [2.588, 1.378, 9.675], [7.669, 10.594, 5.375], [0.11, 5.008, 6.525], [2.156, 4.747, 2.259], [4.105, 2.832, 3.831], [4.779, 5.442, 9.891], [3.177, 9.863, 8.382], [4.734, 3.913, 1.426], [1.009, 0.508, 3.326], [5.872, 6.437, 1.348], [10.474, 0.054, 0.789], [8.164, 4.082, 7.949], [7.237, 7.536, 7.225], [5.501, 10.473, 9.663], [2.635, 0.208, 5.82], [8.081, 5.505, 2.438], [3.889, 6.95, 3.591], [7.747, 8.192, 2.044], [0.079, 4.309, 9.017], [6.691, 7.891, 4.274], [5.347, 2.942, 9.421], [3.312, 0.994, 2.039], [2.434, 4.091, 10.445], [2.473, 9.068, 2.943], [10.512, 0.178, 6.119], [5.985, 9.723, 6.832], [1.697, 7.7, 7.451], [10.131, 1.429, 9.033], [9.518, 2.682, 5.917], [7.953, 0.292, 10.61], [9.128, 8.478, 5.252], [6.286, 7.896, 9.731], [2.45, 5.019, 7.787], [6.744, 2.647, 5.696]], "Sn": [[9.726, 10.295, 9.783], [5.042, 9.022, 8.352], [6.222, 3.186, 7.581], [0.952, 9.778, 1.936], [10.724, 8.981, 6.822], [0.706, 6.058, 8.246], [3.887, 4.803, 3.27], [4.098, 5.997, 8.097], [10.384, 1.407, 4.485], [2.824, 1.102, 4.032], [2.872, 0.946, 7.64], [1.047, 2.669, 9.753], [7.85, 9.592, 3.607], [8.124, 7.257, 8.986], [1.744, 3.902, 6.152], [5.298, 1.577, 2.522]]}}, "structure_relaxed_by_dft": {"cubic_cell_side_angstrom": 10.744, "positions_angstrom": {"Al": [[7.673, 9.11, 6.451], [6.488, 1.422, 9.93], [9.194, 4.358, 6.514], [6.741, 6.737, 2.84], [10.352, 7.57, 4.186], [4.78, 7.046, 0.071], [2.018, 8.531, 9.261], [3.559, 7.972, 2.187], [4.195, 3.807, 10.477], [1.851, 5.648, 0.585]], "In": [[8.862, 1.563, 1.511], [5.762, 0.781, 5.756], [8.953, 1.169, 7.236], [9.05, 3.858, 9.848], [6.688, 9.442, 0.58], [9.336, 6.946, 1.246], [2.747, 7.384, 5.295], [6.286, 6.351, 5.706], [3.686, 0.006, 0.198], [6.734, 4.475, 1.093], [0.181, 4.369, 2.686], [7.659, 3.821, 4.093]], "O": [[2.881, 5.163, 5.12], [10.44, 2.866, 0.556], [5.358, 1.328, 0.574], [4.446, 7.39, 6.658], [8.221, 5.759, 10.341], [7.145, 1.496, 8.209], [3.788, 7.674, 9.293], [9.189, 0.278, 3.224], [3.213, 6.72, 0.987], [0.096, 5.598, 0.982], [10.377, 8.34, 2.559], [1.346, 2.648, 4.611], [9.801, 7.138, 7.85], [0.909, 8.298, 5.125], [1.561, 2.473, 7.553], [4.751, 0.336, 4.061], [4.529, 1.9, 7.056], [10.49, 5.908, 3.935], [5.872, 5.273, 3.841], [2.051, 9.385, 0.182], [8.99, 8.421, 10.345], [0.531, 9.531, 8.696], [6.685, 10.634, 2.348], [8.78, 9.72, 7.792], [6.991, 2.656, 2.561], [7.586, 2.822, 0.058], [8.106, 5.245, 5.494], [1.392, 6.857, 9.9], [9.58, 2.888, 3.223], [4.701, 8.761, 1.027], [5.439, 4.958, 7.075], [2.583, 1.368, 9.659], [7.665, 10.588, 5.369], [0.112, 4.995, 6.509], [2.164, 4.737, 2.258], [4.103, 2.825, 3.842], [4.775, 5.427, 9.874], [3.163, 9.834, 8.348], [4.732, 3.886, 1.428], [1.003, 0.506, 3.319], [5.856, 6.422, 1.348], [10.437, 0.044, 0.791], [8.141, 4.085, 7.935], [7.206, 7.531, 7.219], [5.485, 10.451, 9.623], [2.623, 0.211, 5.801], [8.069, 5.489, 2.435], [3.898, 6.94, 3.586], [7.732, 8.173, 2.041], [0.083, 4.294, 9.005], [6.683, 7.88, 4.269], [5.333, 2.93, 9.402], [3.281, 1.019, 2.021], [2.43, 4.079, 10.426], [2.47, 9.054, 2.949], [10.492, 0.18, 6.111], [5.968, 9.712, 6.798], [1.705, 7.673, 7.441], [10.106, 1.432, 9.015], [9.495, 2.686, 5.902], [7.932, 0.286, 10.571], [9.109, 8.455, 5.254], [6.268, 7.871, 9.711], [2.447, 4.991, 7.776], [6.723, 2.66, 5.671]], "Sn": [[9.702, 10.272, 9.757], [5.03, 8.998, 8.317], [6.202, 3.187, 7.56], [0.947, 9.758, 1.936], [10.699, 8.968, 6.806], [0.703, 6.039, 8.225], [3.888, 4.794, 3.275], [4.076, 5.99, 8.083], [10.36, 1.406, 4.477], [2.814, 1.1, 4.016], [2.864, 0.944, 7.622], [1.042, 2.655, 9.741], [7.835, 9.576, 3.602], [8.102, 7.222, 8.971], [1.743, 3.891, 6.134], [5.28, 1.587, 2.51]]}}, "run_times": ["r²SCAN response to a field in our DFT code, 4 runs (100 to 103 atoms): 25 to 30 s each on one H100."]}